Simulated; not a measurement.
{"formula": "Cu2MgSiTe3S", "space_group": "Cm", "property": "point defect", "of": {"defect": "Co on Mg's site"}, "method": {"name": "HSE06 supercell at one k-point, with the atoms held where r²SCAN+rVV10 left them after a search in PBEsol, and corrected for its size", "program": "VASP 6.6.1, with our DFT code for the band gap and the permittivities, and pydefect 0.10.1 for the correction", "known_error": "Twelve levels of V to Ni in five semiconductors, none an oxide or halide, lay 0.2 eV too near the valence band on average and up to 0.75."}, "notes": ["Charges from +3 to −3 were calculated, in a supercell of 48 atoms whose images lie 10.9 Å apart. There, at one mean-value k-point, away from Γ, VASP relaxed 36 defect structures with PBEsol, and then, with r²SCAN+rVV10, the best at each charge that the defect held. A relaxation stops, often at its first step in the second functional, once it is predicted to gain under 4 meV more in the first or 8 meV in the second, and that gain is counted. One that runs out of steps may have up to 50 meV left. The size correction (after Kumagai and Oba) uses a static permittivity of 9.8 to 10.7 by axis.", "Where Co has a partly filled d or f shell, its levels are less sure, since its structures and spins come from semilocal functionals, and a hybrid too can misplace such a shell.", "Only the nearest neighbours are listed, so longer bonds may be left out.", "The remaining notes are on the crystal's structure and ground state.", "r²SCAN+rVV10 puts Cu's and Ag's filled d levels too high, so such a compound's gap is typically 0.6 to 1.1 eV too narrow, and can close."], "values": {"host_band_gap_eV": 1.72, "stable_charges": [0, -1], "transition_levels": [{"charges": "0/-1", "above_valence_band_eV": 1.09, "below_conduction_band_eV": 0.63}]}, "structure": {"cell": {"a": 8.384, "b": 8.391, "c": 6.968, "beta": 125.8}, "sites": [["Cu", "4b", 0, 0.225, 0], ["Mg", "2a", 0.4545, 0, 0.4455], ["Si", "2a", 0.0048, 0, 0.4664], ["Te", "2a", 0.6314, 0, 0.2041], ["Te", "4b", 0.1253, 0.2365, 0.7413], ["S", "2a", 0.0916, 0, 0.2256]], "relaxed_in": "r²SCAN+rVV10", "starting_structure": "a calculated one from the Open Quantum Materials Database"}, "ground_state": {"method": "r²SCAN+rVV10", "program": "our DFT code", "energy_above_hull_meV_per_atom": 87, "magnetic_order": "none"}, "notes_on_the_results": {"notes": ["VASP then ran HSE06 on four of the defect's structures and on the perfect cell, with the atoms held. Those are the states that were stable in r²SCAN or might become so, with any other spin that lay lowest in PBEsol but that neither of the two could hold, and the hybrid hasn't tested any other charge. The valence-band top is the perfect cell's highest level, moved by r²SCAN's step from its k-point to the true top, and the gap of 1.7 eV is HSE06's by our DFT code. These values leave out spin–orbit coupling, which narrows the ground state's gap by 0.08 eV.", "As the Fermi level rises through the gap, the defect's charge goes from 0 to −1. (0/−1) lies 1.09 eV above the valence-band top and 0.63 eV below the conduction-band bottom. No positive state was found to be stable in the gap.", "Counting from the valence-band top, the study from r²SCAN+rVV10's energies, in the same gap, has (0/−1) at 0.99 eV.", "At a charge of 0, with three unpaired electrons and 91% of the atoms' spin on one Co, it has 1 S at 2.33 Å and 3 Te at 2.60 to 2.65 Å, where Mg had 1 S at 2.48 Å and 3 Te at 2.78 to 2.82 Å. At a charge of −1, with two unpaired electrons and 98% of the atoms' spin on one Co, it has 1 S at 2.28 Å and 3 Te at 2.63 Å, where Mg had 1 S at 2.48 Å and 3 Te at 2.78 to 2.82 Å.", "In HSE06 some of the charge is in a band at a charge of +1 and −2, so those are left out."]}, "run_times": {"this_property": ["Our DFT code, r²SCAN single point, 2 runs (8 atoms): 10 s (60 k-points) and 24 s (200 k-points) on 4 vCPUs (AMD EPYC).", "Our DFT code, r²SCAN single point with band energies, 2 runs (8 atoms, 60 k-points): 10 s (bands at 21 k-points) and 30 s (bands at 106 k-points) on 4 vCPUs (AMD EPYC).", "Our DFT code, HSE06 single point with band energies (8 atoms, 75 k-points, bands at 5 k-points): 2.0 min on 16 vCPUs (AMD EPYC).", "Our DFT code, r²SCAN single point with band energies (8 atoms, 100 k-points, bands at 4 k-points): 13 s on 4 vCPUs (AMD EPYC).", "Our DFT code, r²SCAN DFPT Γ-point phonons, permittivity and Born charges with their ground state (8 atoms, 120 k-points, further k-points of its own for the field's response): 71 s on 16 vCPUs (AMD EPYC).", "pydefect, finite-size charge corrections, 42 runs: 2 to 3 s each on 4 vCPUs (AMD EPYC), summing to 94 s.", "Its runs, timed or not, include those on the perfect crystal, and the semilocal search for the defect's structures."]}}